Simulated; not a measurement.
{"formula": "SrCdP4O12", "space_group": "P2_1/c", "property": "electric field gradients and quadrupole couplings", "method": {"name": "r²SCAN", "program": "dft", "known_error": "In our tests on 74 crystals, 83 quadrupole couplings of various elements lay typically 10% from the measured ones, and within 25% four times in five, though small ones can be far off."}, "notes": ["The gradients are for atoms at rest. Vzz is the tensor's principal value of largest size. A coupling is the size of eQVzz/h, for the isotope's tabulated quadrupole moment Q (Stone, IAEA, INDC(NDS)-0833, 2021). A site's number counts its element's sites in the structure's order.", "The remaining notes are on the crystal's structure and ground state.", "The gap in r²SCAN is typically 20 to 30% too narrow, by our tests."], "structure": {"cell": {"a": 7.095, "b": 9.073, "c": 16.327, "beta": 114.82}, "sites": [["Sr", "4e", 0.1504, 0.1065, 0.1341], ["Cd", "4e", 0.3459, 0.742, 0.8456], ["P", "4e", 0.0899, 0.099, 0.3201], ["P", "4e", 0.2752, 0.7444, 0.5447], ["P", "4e", 0.3051, 0.1577, 0.9384], ["P", "4e", 0.3099, 0.5106, 0.1758], ["O", "4e", 0.01, 0.7068, 0.2552], ["O", "4e", 0.0738, 0.503, 0.1613], ["O", "4e", 0.1425, 0.646, 0.5711], ["O", "4e", 0.1757, 0.0383, 0.8809], ["O", "4e", 0.1968, 0.1822, 0.4142], ["O", "4e", 0.2019, 0.7307, 0.9455], ["O", "4e", 0.2412, 0.5012, 0.8062], ["O", "4e", 0.2975, 0.5952, 0.0881], ["O", "4e", 0.3637, 0.1453, 0.6663], ["O", "4e", 0.381, 0.1453, 0.0388], ["O", "4e", 0.4372, 0.5939, 0.2598], ["O", "4e", 0.4941, 0.1828, 0.9101]], "relaxed_in": "r²SCAN", "starting_structure": "a calculated one from the Materials Project"}, "values": {"sites": {"Sr": {"Vzz_1e21_V_per_m2": 6.32, "asymmetry": 0.41, "isotope": "87Sr", "quadrupole_coupling_size_MHz": 46.6, "highest_NQR_line_MHz": 7.66}, "Cd": {"Vzz_1e21_V_per_m2": -5.81, "asymmetry": 0.49}, "P1": {"Vzz_1e21_V_per_m2": -6.03, "asymmetry": 0.57}, "P2": {"Vzz_1e21_V_per_m2": -6.96, "asymmetry": 0.58}, "P3": {"Vzz_1e21_V_per_m2": -7.98, "asymmetry": 0.63}, "P4": {"Vzz_1e21_V_per_m2": -7.55, "asymmetry": 0.61}, "O1": {"Vzz_1e21_V_per_m2": 8.2, "asymmetry": 0.47, "Vzz_axis": "towards a neighbouring P", "isotope": "17O", "quadrupole_coupling_size_MHz": 5.07, "highest_NQR_line_MHz": 1.46}, "O2": {"Vzz_1e21_V_per_m2": 14.1, "asymmetry": 0.29, "Vzz_axis": "at 21° to its shortest bond (to P)", "isotope": "17O", "quadrupole_coupling_size_MHz": 8.72, "highest_NQR_line_MHz": 2.57}, "O3": {"Vzz_1e21_V_per_m2": 7.64, "asymmetry": 0.16, "Vzz_axis": "towards a neighbouring P", "isotope": "17O", "quadrupole_coupling_size_MHz": 4.73, "highest_NQR_line_MHz": 1.41}, "O4": {"Vzz_1e21_V_per_m2": 8.27, "asymmetry": 0.06, "Vzz_axis": "towards a neighbouring P", "isotope": "17O", "quadrupole_coupling_size_MHz": 5.12, "highest_NQR_line_MHz": 1.53}, "O5": {"Vzz_1e21_V_per_m2": 13.2, "asymmetry": 0.47, "Vzz_axis": "at 25° to its shortest bond (to P)", "isotope": "17O", "quadrupole_coupling_size_MHz": 8.19, "highest_NQR_line_MHz": 2.36}, "O6": {"Vzz_1e21_V_per_m2": 8.46, "asymmetry": 0.42, "Vzz_axis": "towards a neighbouring P", "isotope": "17O", "quadrupole_coupling_size_MHz": 5.24, "highest_NQR_line_MHz": 1.52}, "O7": {"Vzz_1e21_V_per_m2": 8.56, "asymmetry": 0.3, "Vzz_axis": "towards a neighbouring P", "isotope": "17O", "quadrupole_coupling_size_MHz": 5.3, "highest_NQR_line_MHz": 1.56}, "O8": {"Vzz_1e21_V_per_m2": 14.4, "asymmetry": 0.23, "Vzz_axis": "at 19° to its shortest bond (to P)", "isotope": "17O", "quadrupole_coupling_size_MHz": 8.92, "highest_NQR_line_MHz": 2.65}, "O9": {"Vzz_1e21_V_per_m2": 8.62, "asymmetry": 0.35, "Vzz_axis": "towards a neighbouring P", "isotope": "17O", "quadrupole_coupling_size_MHz": 5.33, "highest_NQR_line_MHz": 1.56}, "O10": {"Vzz_1e21_V_per_m2": 8.65, "asymmetry": 0.4, "Vzz_axis": "towards a neighbouring P", "isotope": "17O", "quadrupole_coupling_size_MHz": 5.35, "highest_NQR_line_MHz": 1.56}, "O11": {"Vzz_1e21_V_per_m2": 8.6, "asymmetry": 0.38, "Vzz_axis": "towards a neighbouring P", "isotope": "17O", "quadrupole_coupling_size_MHz": 5.32, "highest_NQR_line_MHz": 1.55}, "O12": {"Vzz_1e21_V_per_m2": 13.9, "asymmetry": 0.34, "Vzz_axis": "at 21° to its shortest bond (to P)", "isotope": "17O", "quadrupole_coupling_size_MHz": 8.59, "highest_NQR_line_MHz": 2.52}}}, "ground_state": {"method": "r²SCAN", "program": "dft", "energy_above_hull_meV_per_atom": 0, "magnetic_order": "none"}, "notes_on_the_results": {"notes": ["By Löwdin's projections, O12's p orbital along the axis of Vzz holds 1.48 electrons, and the two across it 1.81 each on average; O2's p orbital along the axis of Vzz holds 1.48 electrons, and the two across it 1.81 each on average; O8's p orbital along the axis of Vzz holds 1.47 electrons, and the two across it 1.82 each on average. These counts move charge from anions to cations, so they compare only between sites with like neighbours, and to about 0.03 electron. In our tests such counts followed large changes of a gradient, but not always those of about 10%."]}, "run_times": {"this_property": ["r²SCAN single point with electric field gradients (72 atoms, 40 k-points): 34 s on 16 vCPUs (AMD EPYC).", "r²SCAN single point (72 atoms, 40 k-points): 53 s on 16 vCPUs (AMD EPYC).", "Together these used 23 vCPU-minutes."]}}